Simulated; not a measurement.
{"formula": "RbCrP2Se4S3", "space_group": "C2", "property": "refractive index and optical absorption", "method": {"name": "r²SCAN+rVV10 by independent particles, moved to HSE06's gap, without excitons, local fields, phonons or spin–orbit coupling", "program": "dft", "known_error": "We have no test on magnets, and in our tests on 54 other crystals with direct gaps over 1.2 eV, it missed the refractive index measured below the gap by 3% on average."}, "notes": ["In a magnet one shift for all transitions is crude, and those within an ion's own shell, which colour many such crystals, are missing.", "HSE06 can open a false gap in a magnetic chalcogenide, pnictide or intermetallic compound of V, Cr, Fe, Co or Ni that is really a metal, or make a real gap far too wide: in one of our tests three times the measured one.", "The onsets share the error of HSE06's gap. In our tests on 44 magnetic insulators of 3d metals, HSE06 missed the measured gap, mostly an edge of absorption, by 0.7 eV on average, and was usually too wide.", "The remaining notes are on the crystal's structure and ground state.", "Without a U, the gap in r²SCAN+rVV10 of a compound with moments on an open d shell can be several times too narrow.", "r²SCAN+rVV10 can choose the wrong magnetic order, or give one to a crystal that really has none."], "structure": {"cell": {"a": 8.859, "b": 9.838, "c": 6.584, "beta": 99.54}, "sites": [["Rb", "2a", 0, 0, 0], ["Cr", "2b", 0, 0.5749, 0.5], ["P", "4c", 0.1978, 0.2365, 0.5765], ["Se", "4c", 0.1548, 0.6034, 0.2117], ["Se", "4c", 0.1852, 0.7508, 0.6896], ["S", "2b", 0, 0.1088, 0.5], ["S", "4c", 0.148, 0.4073, 0.7211]], "relaxed_in": "r²SCAN+rVV10", "starting_structure": "a calculated one from the Open Quantum Materials Database"}, "values": {"refractive_index_at_long_wavelengths": 2.44, "electronic_permittivity": 5.96, "refractive_index_at_589_nm": 2.66, "refractive_index_at_589_nm_by_polarisation": {"perpendicular to the ab plane": 2.53, "along b": 2.65, "along a": 2.79}, "birefringence_at_long_wavelengths": 0.179, "birefringence_at_589_nm": 0.266, "abbe_number": null, "onset_of_direct_absorption_at_1_per_μm_eV": 2.65, "onset_above_band_gap_eV": 0.05, "onset_of_direct_absorption_at_10_per_μm_eV": 2.92, "direct_absorption_at_589_nm_per_μm": 0, "efficiency_of_an_ideal_solar_cell_0.5_μm_thick_by_direct_absorption_percent": 9.5}, "ground_state": {"method": "r²SCAN+rVV10", "program": "dft", "energy_above_hull_meV_per_atom": 3, "magnetic_order": "antiferromagnetic"}, "notes_on_the_results": {"notes": ["Every transition is moved up by 0.74 eV, which makes the least direct gap 2.64 eV, as in HSE06. The band gap in HSE06 is 2.60 eV, and without phonons nothing is absorbed between the two.", "The transition across r²SCAN+rVV10's least direct gap is weak: its Kane energy 2|p|²/m is 0.18 eV, as a mean over polarisations. The first transition at that point whose mean Kane energy is 1 eV or more lies 1.49 eV higher.", "Some polarisation reaches 1 per μm at 2.64 eV, and at 2.77 eV all of them do, a spread of 0.13 eV. The first polarisation lies along b and the last at 26° from c, 90° apart.", "Up to 10 eV, the mean ε₂, smoothed by 0.1 eV, has peaks of 5.5 at 3.8 eV, 6.1 at 5.3 eV, 5.6 at 6.6 eV and 5.8 at 9.1 eV.", "The mean index rises by 0.2755 from 656 to 486 nm, for an Abbe number of 6.0, which doesn't count, since the crystal absorbs at or near those wavelengths.", "Sunlight (AM1.5G) offers 5.0 mA/cm² above the band gap of 2.60 eV, of which a film 500 nm thick on a mirror, with no reflection at its front, absorbs 4.5. With only the radiative loss of a perfect absorber with that gap, a film's efficiency would be 9.5%."]}, "run_times": {"this_property": ["HSE06 single point with band energies (22 atoms, 16 k-points, bands at 5 k-points, spin-polarised): 1.9 min on 16 vCPUs (Intel Xeon).", "r²SCAN+rVV10 single point with independent-particle optics (22 atoms, 75 k-points, 228 bands, k·p interpolation between the k-points, spin-polarised): 82 s on 16 vCPUs (AMD EPYC).", "r²SCAN+rVV10 single point with independent-particle optics (22 atoms, 75 k-points, 1 k-point for the optics, 49 empty bands, spin-polarised): 2.9 min on 16 vCPUs (Intel Xeon).", "Together these used 99 vCPU-minutes."]}}